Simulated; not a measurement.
{"formula": "GeSeS", "space_group": "Pmm2", "property": "relaxed structure and formation energy", "method": {"name": "r²SCAN+rVV10", "program": "dft", "known_error": "On layered crystals in our tests, it missed measured formation enthalpies by 0.08 eV per atom and volumes by 1.9% on average. Its competing phases and elements may have used any of our builds. Put on one zero, their energies agreed within 0.13 meV per atom in nine of ten, but about one magnetic run in fifty ended in another state."}, "notes": ["The hull is built from a list of measured and predicted phases of these elements, in the same method. Most of those were relaxed by a learned potential and then loosely by DFT, which in a few left the potential's cell as it was.", "The formation energy is relative to diamond Ge, trigonal Se and orthorhombic S₈.", "Our list of phases has no other structure of this formula, so none was compared."], "caution": "Some of these results are doubtful; see the notes after them.", "structure": {"cell": {"a": 3.516, "b": 3.622, "c": 5.722}, "sites": [["Ge", "1a", 0, 0, 0], ["Se", "1b", 0, 0.5, 0.265], ["S", "1c", 0.5, 0, 0.7539]], "relaxed_in": "r²SCAN+rVV10", "before_relaxation": {"source": "a calculated one from the Alexandria database", "space_group": "P1", "cell": {"a": 3.559, "b": 3.679, "c": 6.804, "alpha": 88.01, "beta": 74.93, "gamma": 84.61}, "sites": [["Ge", "1a", 0, 0, 0], ["Se", "1a", 0.1165, 0.5044, 0.7657], ["S", "1a", 0.3932, 0.9951, 0.2158]]}}, "values": {"formation_energy_eV_per_atom": -0.3, "energy_above_hull_meV_per_atom": 50, "cohesive_energy_eV_per_atom": 3.58, "band_gap_eV": 0.27, "gap_is_direct": true, "least_direct_gap_eV": 0.27, "density_g_per_cm3": 4.19, "volume_Å3_per_atom": 24.29, "magnetic_order": "none", "dimensions_of_bonding": 2, "is_polar": true, "nearest_neighbours_Å": {"Ge–S": 2.25, "Ge–Se": 2.36}, "neighbours": {"Ge": "2 S at 2.25 Å and 2 Se at 2.36 Å [GeS₂Se₂ tetrahedron, angles 100 to 114°]", "Se": "2 Ge at 2.36 Å (100° apart)", "S": "2 Ge at 2.25 Å (103° apart)"}, "shortest_distances_of_other_pairs_Å": {"Ge–Ge": 3.52}, "lowest_mixture_of_other_formulas": [{"formula": "GeS2", "space_group": "I-42d", "share_of_atoms": 0.5, "formation_energy_eV_per_atom": -0.399, "structure_is_from": "the Materials Project"}, {"formula": "GeSe2", "space_group": "I-42d", "share_of_atoms": 0.5, "formation_energy_eV_per_atom": -0.301, "structure_is_from": "the Materials Project"}], "energy_above_that_mixture_meV_per_atom": 50}, "measured": ["Measured on GeSSe (α): density 4 g/cm³.", "Measured on GeSSe (β): density 3.6 g/cm³ (after shock compression)."], "notes_on_the_results": {"notes": ["DFT reaches this structure both by itself and after a learned potential has taken the relaxation's first steps. No distortion of lower symmetry was looked for, except any that an order of spins or orbitals brings, so the crystal may be unstable against one.", "With a gap as narrow as this crystal's, r²SCAN+rVV10 can put the wrong valley lowest, as it does in Ge.", "The crystal's relaxation began in space group P1 with 3 atoms in the primitive cell, and ended within 0.03 Å of the higher symmetry of space group Pmm2.", "Through its 2 Se and 2 S, Ge shares corners with 4 Ge (Ge–S/Se–Ge 100 to 103°).", "The strongest bonds, judged by their lengths, form layers, and the shortest contact between those is Se–S at 3.77 Å.", "No moments survive from a start with parallel spins.", "The band gap is direct, at the zone-boundary point k = (0, 0.5, 0.5). Here k is in the reciprocal axes of the conventional cell.", "In r²SCAN+rVV10, a gap as narrow as this crystal's is often half the real one, or less."]}, "run_times": {"relaxation_and_ground_state": ["The learned potential PET-MAD, first guess at the structure, which DFT may not use (3 atoms): 13 s on 4 vCPUs (AMD EPYC).", "r²SCAN+rVV10 single point, 4 runs (3 atoms): from 7 s (150 k-points, spin-polarised, light settings) to 10 s (108 k-points, spin-polarised) on 4 vCPUs (AMD EPYC), summing to 34 s.", "r²SCAN+rVV10 relaxation, 5 runs (3 atoms): from 6 s (120 k-points, 2 steps) to 24 s (224 k-points, 10 steps) on 4 vCPUs (AMD EPYC), summing to 66 s.", "r²SCAN+rVV10 relaxation (3 atoms, 480 k-points, 4 steps): 8 s on 16 vCPUs (AMD EPYC).", "r²SCAN+rVV10 single point with band energies, 2 runs (3 atoms, 288 k-points): 8 s (bands at 27 k-points) and 12 s (bands at 481 k-points) on 4 vCPUs (AMD EPYC).", "Together these used 11 vCPU-minutes."]}}